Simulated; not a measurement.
{"formula": "GeSi15", "space_group": "P1", "property": "band gap", "method": {"name": "HSE06, without phonons or spin–orbit coupling, but for the values that name the coupling", "program": "dft", "known_error": "In our tests on 150 semiconductors to which it gave 1 to 4 eV, HSE06 missed the measured gap by 0.3 eV on average, and was up to about 1 eV too narrow in ionic ones."}, "notes": ["Whether the gap is direct is left open, since the calculated cell is nearly 16 copies of a smaller one, whose bands it folds together."], "structure": {"cell": {"a": 7.718, "b": 8.628, "c": 11.573, "alpha": 107.35, "beta": 90, "gamma": 116.57}, "sites": [["Ge", "1a", 0, 0, 0], ["Ge", "1a", 0.1883, 0.8741, 0.2509], ["Si", "1a", 0.0295, 0.5575, 0.1235], ["Si", "1a", 0.0632, 0.6244, 0.7505], ["Si", "1a", 0.0952, 0.1892, 0.8727], ["Si", "1a", 0.125, 0.2498, 0.5003], ["Si", "1a", 0.1564, 0.8118, 0.6255], ["Si", "1a", 0.2192, 0.4371, 0.3753], ["Si", "1a", 0.2507, 0.4994, 0.9998], ["Si", "1a", 0.2864, 0.0656, 0.1255], ["Si", "1a", 0.3133, 0.1243, 0.7494], ["Si", "1a", 0.3443, 0.6876, 0.8758], ["Si", "1a", 0.3757, 0.749, 0.5016], ["Si", "1a", 0.4065, 0.3117, 0.6246], ["Si", "1a", 0.4391, 0.3762, 0.2508], ["Si", "1a", 0.4725, 0.9376, 0.3781], ["Si", "1a", 0.5012, 0.0001, 0.0001], ["Si", "1a", 0.5316, 0.5623, 0.1253], ["Si", "1a", 0.5619, 0.6235, 0.7506], ["Si", "1a", 0.5939, 0.1865, 0.8748], ["Si", "1a", 0.6264, 0.2507, 0.5004], ["Si", "1a", 0.6566, 0.8118, 0.6265], ["Si", "1a", 0.6871, 0.8742, 0.251], ["Si", "1a", 0.7196, 0.4383, 0.3757], ["Si", "1a", 0.7492, 0.4979, 1], ["Si", "1a", 0.7789, 0.0629, 0.1275], ["Si", "1a", 0.8126, 0.1252, 0.7495], ["Si", "1a", 0.8421, 0.6828, 0.874], ["Si", "1a", 0.8749, 0.7499, 0.5014], ["Si", "1a", 0.9071, 0.313, 0.6251], ["Si", "1a", 0.9375, 0.3747, 0.251], ["Si", "1a", 0.9664, 0.9376, 0.377]], "relaxed_in": "r²SCAN", "starting_structure": "a calculated one from the Open Quantum Materials Database"}, "values": {"band_gap_eV": 1.12, "gap_type": null, "least_direct_gap_eV": null, "band_gap_with_spin_orbit_eV": 1.1}, "ground_state": {"method": "r²SCAN", "program": "dft", "energy_above_hull_meV_per_atom": 2, "band_gap_eV": 0.76, "magnetic_order": "none"}, "notes_on_the_results": {"notes": ["The gap with spin–orbit coupling is HSE06's, less the 0.02 eV that the coupling takes from the gap in r²SCAN on this structure."]}, "run_times": {"this_property": ["HSE06 single point with band energies (32 atoms, 18 k-points, bands at 6 k-points): 55 s on 32 vCPUs (AMD EPYC).", "r²SCAN+SOC single point with band energies (32 atoms, 32 k-points, with a search for the band edges over many further k-points): 3.6 min on 16 vCPUs (AMD EPYC).", "Together these used 87 vCPU-minutes.", "Of these, the runs added for a study of the band edges with spin–orbit coupling (methods run: r²SCAN+SOC) used 58 vCPU-minutes.", "A calculation may also rest on runs that weren't added for it."]}}